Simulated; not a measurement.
{"material": "amorphous SiO₂/largely crystalline HfO₂ with an oxide layer of 50% Ba and 50% Po", "family": "dipole layers between amorphous silica and largely crystalline hafnia", "design": {"dopant": "Ba", "codopant": "Po", "share": 50}, "added_cations_1e14_per_cm2": {"Ba": 3.63, "Po": 3.63}, "method": "Learned potentials made this structure. NEP89 quenched the two films, and PET-MAD relaxed them, and then, with every mass set to 25 u, melted the middle of the stack at 5000 K, held it at 3200 K for 4.5 ps, cooled it to 1400 K in 9 ps and then to 100 K, and relaxed it. r²SCAN at 500 eV (PAW, Γ point, dipole correction) then relaxed it for up to 12 steps, towards 0.12 eV/Å. Atoms tagged 0 stayed where the potentials put them, and those tagged 2 moved as one body. The undoped stacks' and crystalline oxides' values were calculated beforehand in the DFT code, with the same PAW files. A threshold shift is the vacuum step of a blank, which is the same stack with a layer of HfO₂, less this stack's.", "check_against_measurements": "This method missed its check: for six elements, differences between mean shifts were 0.32 V off, where 0.25 was allowed and predicting no change gives 0.44. That supports a large change's direction, and not its size. The other quantities are unchecked. No measured shift was compared for Ba. No measured shift was compared for Po.", "limits": "There is no silicon channel, gate metal or fixed charge, and the layer was put at the interface by hand. The potentials have no explicit long-range electrostatics. PET-MAD's energies favour large dipoles more than r²SCAN's do, so it probably exaggerates differences between layers. The slab's free faces can set its gap. The melt's height is fixed by an assumed volume for each oxide, which the added thickness mostly repeats.", "note": "This is one small glass. Its step scatters from glass to glass by 0.6 to 1.2 V, depending on the layer, so only the mean of many is a prediction. A state's shares are as the DFT code divides it among the atoms, and another division would give other shares.", "zero_of_the_shifts": "The blank only adds HfO₂ to HfO₂, which should shift nothing, yet its vacuum step lies 0.26 ± 0.05 V from that of the stack with no layer, for an unknown cause. So the zero of these shifts is unsure by about that much, and those from the blank were mostly more negative than the measured ones.", "threshold_shift_of_all_cells_V": {"mean": -1.152, "standard_error": 0.073, "cells": 127, "mean_from_the_stack_with_no_layer": -0.888}, "r2SCAN": {"vacuum_step_hafnia_less_silica_eV": -0.465, "slab_gap_eV": 3.003, "highest_filled_state_shares": {"Si": 0.0, "O": 0.95, "Hf": 0.04, "Po": 0.0, "Ba": 0.0}, "lowest_empty_state_shares": {"Si": 0.02, "O": 0.49, "Hf": 0.02, "Po": 0.45, "Ba": 0.03}, "threshold_shift_V": -1.467, "largest_force_left_eV_per_angstrom": 0.178, "dopants": {"Ba": {"effective_coordination_number": 5.71, "oxygen_bond_angstrom": 2.713, "share_of_its_oxygens_on_Si": 0.26, "share_of_its_oxygens_on_Hf": 0.65}, "Po": {"effective_coordination_number": 3.71, "oxygen_bond_angstrom": 2.098, "share_of_its_oxygens_on_Si": 0.33, "share_of_its_oxygens_on_Hf": 0.53}}, "Si_O_Si_bridges": 46, "oxygens_on_one_Si": 5, "O_O_bonds": 0}, "structure_from_the_learned_potentials": {"cell_angstrom": [10.5, 10.5, 30.0], "elements": "Si O O O O Si Si O O O Si O Si O O Si Si O Si Si O O O O O O O Si O O Si O O O O O O O Si O Si Si O O Si O Si O O O O Si O O O O Si O O O Si O O Si O O Si O O Si Si Si O Hf Hf O O O O O O O O Hf O Hf O O O O O Hf O Hf O Hf O O O O O Hf Hf O O Hf Hf O O O O O Hf Hf O O O O Hf Hf O O O O Hf Hf O O O O Hf Hf O O Hf Hf O Hf Hf O O O Hf O O Po O O Ba Po O Po Ba O O O O O O Po O Ba O Ba", "tags": "00000101101101110010101010110010110000110110010101101101111000011010010022122212111111222121212112212111221211122211112212211211122222211221221111111111111111111111", "positions_angstrom": [[2.89, 8.423, 6.012], [7.888, 6.806, 6.361], [8.286, 2.009, 7.339], [9.665, 8.575, 5.864], [4.387, 8.602, 5.437], [9.54, 1.987, 12.509], [6.776, 9.222, 8.894], [4.186, 3.437, 9.975], [0.779, 5.163, 13.301], [8.072, 8.752, 8.03], [0.339, 9.766, 12.895], [0.269, 5.568, 10.616], [1.938, 3.24, 7.079], [7.096, 10.4, 9.969], [8.559, 6.13, 13.064], [9.225, 5.71, 10.134], [1.843, 8.073, 8.554], [3.144, 2.26, 6.6], [8.513, 7.537, 12.197], [1.388, 6.0, 6.554], [6.118, 2.114, 10.792], [4.971, 0.527, 5.847], [1.962, 9.18, 12.504], [1.742, 9.541, 5.655], [8.331, 4.614, 10.974], [8.966, 5.626, 8.549], [8.769, 7.187, 10.641], [8.185, 4.593, 12.599], [0.643, 9.047, 8.012], [0.4, 2.81, 6.775], [0.511, 1.164, 10.33], [2.182, 4.626, 6.316], [4.311, 8.419, 11.776], [4.605, 5.362, 14.703], [7.006, 9.18, 5.602], [5.868, 2.868, 6.291], [1.496, 6.551, 8.086], [10.315, 5.756, 6.257], [2.716, 8.108, 11.567], [6.131, 8.033, 9.844], [8.16, 8.385, 6.436], [6.826, 0.768, 11.333], [8.212, 1.168, 12.051], [10.125, 0.452, 6.385], [8.85, 5.644, 6.925], [2.127, 1.569, 10.309], [0.329, 9.528, 6.474], [2.207, 8.306, 10.063], [4.987, 1.571, 8.351], [10.356, 2.402, 11.182], [2.436, 6.556, 11.928], [9.874, 1.693, 7.356], [0.249, 10.33, 11.19], [5.977, 0.175, 12.568], [2.157, 7.042, 5.577], [6.985, 8.128, 12.335], [5.718, 7.65, 11.363], [2.213, 4.038, 11.352], [9.552, 8.647, 12.717], [5.635, 9.435, 7.767], [4.702, 1.822, 6.758], [6.578, 3.609, 8.653], [3.113, 8.473, 7.629], [1.329, 5.326, 11.834], [10.331, 0.886, 13.427], [1.97, 3.516, 8.664], [2.599, 3.119, 10.082], [10.328, 1.296, 8.841], [8.047, 4.34, 6.461], [5.498, 2.682, 9.428], [7.188, 3.207, 7.183], [5.518, 9.542, 6.154], [3.518, 2.207, 22.735], [0.017, 0.737, 24.128], [10.497, 9.824, 20.402], [7.013, 2.207, 22.74], [5.262, 4.694, 24.505], [5.268, 7.136, 24.556], [5.318, 8.675, 20.86], [5.269, 9.944, 24.502], [0.644, 9.356, 14.499], [7.244, 1.342, 15.374], [0.284, 8.74, 18.784], [3.609, 10.026, 20.401], [5.409, 0.724, 20.544], [0.166, 4.998, 20.405], [0.014, 4.735, 22.548], [0.012, 7.458, 22.743], [0.022, 9.986, 22.544], [8.7, 8.998, 20.824], [1.77, 9.941, 24.499], [8.855, 2.427, 19.11], [3.514, 4.736, 22.55], [3.427, 4.878, 20.374], [0.015, 2.21, 22.742], [6.905, 9.935, 20.359], [1.822, 9.111, 20.927], [3.515, 7.456, 22.746], [8.763, 4.694, 24.504], [8.79, 5.838, 20.216], [7.02, 7.454, 22.737], [5.158, 7.315, 19.17], [1.88, 7.394, 18.675], [3.528, 8.731, 18.864], [1.769, 1.883, 24.552], [3.518, 0.737, 24.127], [6.628, 0.048, 17.164], [8.761, 7.139, 24.563], [1.932, 5.141, 15.972], [6.942, 3.359, 18.897], [8.684, 3.355, 20.898], [3.521, 9.981, 22.545], [7.016, 5.988, 24.132], [8.764, 3.324, 23.03], [3.629, 3.709, 18.716], [6.74, 4.158, 13.241], [6.618, 6.09, 18.531], [3.166, 1.094, 19.407], [7.014, 0.739, 24.131], [8.765, 8.574, 23.028], [5.162, 3.516, 20.884], [1.763, 4.691, 24.504], [8.769, 9.947, 24.496], [1.594, 7.767, 16.68], [0.32, 4.184, 17.141], [1.765, 8.572, 23.028], [10.206, 0.937, 19.427], [5.232, 6.029, 20.692], [1.787, 6.278, 20.496], [5.263, 1.888, 24.558], [5.264, 3.326, 23.03], [5.268, 8.572, 23.029], [1.759, 7.133, 24.558], [7.016, 9.984, 22.547], [0.01, 5.987, 24.134], [6.99, 4.88, 20.287], [0.085, 3.534, 19.039], [1.766, 3.325, 23.028], [3.512, 5.986, 24.135], [1.672, 2.697, 16.523], [8.763, 1.887, 24.557], [7.016, 4.732, 22.549], [4.847, 2.25, 19.237], [3.79, 2.798, 14.265], [9.188, 2.966, 17.087], [4.722, 4.538, 12.903], [1.811, 3.732, 20.986], [9.096, 3.381, 13.232], [8.755, 7.335, 17.935], [7.521, 10.128, 14.364], [5.497, 6.079, 11.603], [0.91, 6.775, 14.994], [0.442, 0.133, 16.719], [8.352, 9.674, 16.321], [9.88, 5.715, 15.939], [5.799, 9.632, 15.397], [6.4, 8.981, 18.526], [7.642, 0.685, 18.884], [0.492, 5.846, 18.383], [3.424, 3.728, 16.104], [3.582, 6.217, 18.631], [7.036, 3.79, 16.144], [5.352, 1.565, 17.378], [3.818, 0.13, 13.908]]}, "structure_after_r2SCAN": {"cell_angstrom": [10.5, 10.5, 30.0], "elements": "Si O O O O Si Si O O O Si O Si O O Si Si O Si Si O O O O O O O Si O O Si O O O O O O O Si O Si Si O O Si O Si O O O O Si O O O O Si O O O Si O O Si O O Si O O Si Si Si O Hf Hf O O O O O O O O Hf O Hf O O O O O Hf O Hf O Hf O O O O O Hf Hf O O Hf Hf O O O O O Hf Hf O O O O Hf Hf O O O O Hf Hf O O O O Hf Hf O O Hf Hf O Hf Hf O O O Hf O O Po O O Ba Po O Po Ba O O O O O O Po O Ba O Ba", "tags": "00000101101101110010101010110010110000110110010101101101111000011010010022122212111111222121212112212111221211122211112212211211122222211221221111111111111111111111", "positions_angstrom": [[2.89, 8.423, 6.012], [7.888, 6.806, 6.361], [8.286, 2.009, 7.339], [9.665, 8.575, 5.864], [4.387, 8.602, 5.437], [9.544, 2.007, 12.484], [6.776, 9.222, 8.894], [4.173, 3.452, 9.968], [0.704, 5.356, 13.225], [8.072, 8.752, 8.03], [0.271, 9.74, 12.808], [0.301, 5.63, 10.528], [1.938, 3.24, 7.079], [7.125, 10.439, 9.908], [8.454, 6.113, 13.042], [9.238, 5.705, 10.12], [1.843, 8.073, 8.554], [3.144, 2.26, 6.6], [8.443, 7.51, 12.175], [1.388, 6.0, 6.554], [6.118, 2.145, 10.767], [4.971, 0.527, 5.847], [1.902, 9.112, 12.543], [1.742, 9.541, 5.655], [8.4, 4.564, 10.943], [8.966, 5.626, 8.549], [8.693, 7.145, 10.624], [8.182, 4.566, 12.556], [0.643, 9.047, 8.012], [0.4, 2.81, 6.775], [0.529, 1.168, 10.311], [2.182, 4.626, 6.316], [4.289, 8.464, 11.762], [4.711, 5.489, 14.538], [7.006, 9.18, 5.602], [5.868, 2.868, 6.291], [1.496, 6.551, 8.086], [10.315, 5.756, 6.257], [2.711, 8.116, 11.546], [6.111, 8.076, 9.845], [8.16, 8.385, 6.436], [6.84, 0.8, 11.264], [8.231, 1.192, 11.985], [10.125, 0.452, 6.385], [8.85, 5.644, 6.925], [2.142, 1.57, 10.302], [0.329, 9.528, 6.474], [2.183, 8.379, 10.058], [4.987, 1.571, 8.351], [10.388, 2.4, 11.172], [2.497, 6.544, 11.821], [9.874, 1.693, 7.356], [0.269, 10.322, 11.15], [5.977, 0.186, 12.464], [2.157, 7.042, 5.577], [6.94, 8.139, 12.334], [5.687, 7.67, 11.353], [2.166, 4.043, 11.343], [9.498, 8.645, 12.59], [5.635, 9.435, 7.767], [4.702, 1.822, 6.758], [6.578, 3.609, 8.653], [3.113, 8.473, 7.629], [1.311, 5.376, 11.79], [10.323, 0.87, 13.382], [1.97, 3.516, 8.664], [2.588, 3.135, 10.085], [10.328, 1.296, 8.841], [8.047, 4.34, 6.461], [5.483, 2.7, 9.414], [7.188, 3.207, 7.183], [5.518, 9.542, 6.154], [3.544, 2.677, 22.435], [0.043, 1.207, 23.828], [10.52, 10.282, 20.099], [7.039, 2.677, 22.44], [5.289, 5.164, 24.205], [5.294, 7.606, 24.256], [5.348, 9.132, 20.572], [5.295, 10.414, 24.201], [0.435, 9.308, 14.443], [7.225, 1.557, 15.081], [0.296, 9.219, 18.461], [3.647, 10.481, 20.112], [5.449, 1.17, 20.272], [0.199, 5.465, 20.126], [0.04, 5.205, 22.248], [0.038, 7.928, 22.443], [0.049, 10.456, 22.244], [8.738, 9.456, 20.52], [1.796, 10.411, 24.199], [8.878, 2.895, 18.815], [3.541, 5.206, 22.25], [3.454, 5.331, 20.096], [0.042, 2.68, 22.442], [6.936, 10.37, 20.098], [1.852, 9.524, 20.572], [3.542, 7.926, 22.446], [8.79, 5.164, 24.204], [8.805, 6.294, 19.943], [7.046, 7.924, 22.437], [5.196, 7.742, 18.895], [1.928, 7.898, 18.509], [3.603, 9.195, 18.57], [1.796, 2.353, 24.252], [3.544, 1.207, 23.826], [6.644, 0.45, 16.948], [8.788, 7.609, 24.263], [2.083, 5.449, 15.896], [6.945, 3.777, 18.62], [8.696, 3.805, 20.597], [3.548, 10.451, 22.245], [7.042, 6.458, 23.832], [8.79, 3.794, 22.73], [3.696, 4.138, 18.366], [6.723, 4.089, 13.101], [6.625, 6.49, 18.24], [3.22, 1.55, 19.112], [7.041, 1.209, 23.831], [8.791, 9.044, 22.728], [5.171, 3.978, 20.581], [1.789, 5.161, 24.204], [8.796, 10.417, 24.196], [1.853, 8.201, 16.468], [0.327, 4.67, 16.871], [1.791, 9.042, 22.728], [10.209, 1.385, 19.114], [5.282, 6.492, 20.433], [1.813, 6.746, 20.28], [5.29, 2.358, 24.258], [5.291, 3.797, 22.73], [5.295, 9.042, 22.729], [1.786, 7.603, 24.258], [7.042, 10.454, 22.247], [0.037, 6.457, 23.834], [7.016, 5.33, 20.01], [0.091, 4.003, 18.747], [1.792, 3.795, 22.728], [3.539, 6.456, 23.835], [1.573, 2.991, 16.313], [8.79, 2.357, 24.257], [7.043, 5.202, 22.249], [4.921, 2.68, 18.985], [3.796, 2.903, 14.124], [9.174, 3.464, 16.792], [4.718, 4.547, 12.826], [1.844, 4.185, 20.658], [9.125, 3.39, 13.22], [8.78, 7.749, 17.68], [7.498, 10.254, 14.255], [5.472, 6.103, 11.526], [1.168, 7.193, 14.858], [0.352, 0.567, 16.482], [8.382, 10.013, 16.172], [10.035, 6.297, 15.708], [5.799, 9.823, 15.284], [6.45, 9.397, 18.28], [7.649, 1.142, 18.608], [0.543, 6.327, 18.15], [3.375, 3.881, 16.036], [3.592, 6.662, 18.426], [6.914, 4.122, 15.946], [5.359, 1.984, 17.09], [3.853, 0.306, 13.815]]}, "run_times": ["melt and quench of 2 cells with the learned potential PET-MAD, 64 runs (164 atoms): 2,503 to 6,316 s each on 4 vCPUs (AMD EPYC, Intel Xeon).", "r²SCAN relaxation, 127 runs (164 atoms): 469 to 2,619 s each on 16 vCPUs (AMD EPYC, Intel Xeon).", "HSE06 single point, 4 runs (164 atoms): 750 to 1,124 s each on 16 vCPUs (AMD EPYC, Intel Xeon)."]}